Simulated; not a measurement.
{"material": "amorphous SiO₂/largely crystalline HfO₂ with an oxide layer of 50% Mg and 50% Tm, at 3.6×10¹⁴ cations/cm²", "family": "thinner and thicker dipole layers between amorphous silica and largely crystalline hafnia", "design": {"dopant": "Mg", "codopant": "Tm", "share": 50, "cations": 4}, "added_cations_1e14_per_cm2": {"Mg": 1.81, "Tm": 1.81}, "method": "Learned potentials made this structure. NEP89 quenched the two films, and PET-MAD relaxed them, and then, with every mass set to 25 u, melted the middle of the stack at 5000 K, held it at 3200 K for 4.5 ps, cooled it to 1400 K in 9 ps and then to 100 K, and relaxed it. r²SCAN in our DFT code at 500 eV (PAW, Γ point, dipole correction) then relaxed it for up to 12 steps, towards 0.12 eV/Å. Atoms tagged 0 stayed where the potentials put them, and those tagged 2 moved as one body. The undoped stacks' and crystalline oxides' values were calculated beforehand in our DFT code, with the same PAW files. A threshold shift is the vacuum step of a blank, which is the same stack with a layer of HfO₂, less this stack's. The learned potential is poor for open 4f shells, so it melted Lu in place of Tm, and only the DFT relaxation tells the two apart. There Tm is trivalent, with its 4f electrons held in the core, so their levels are left out of the gap. The blank's layer has as many cations as this one. What HSE06 adds to the blank is taken from a blank with eight. No cell was tested for whether bonds still join the silica to the hafnia.", "check_against_measurements": "At this dose the method failed its check. With La, Al and Y, mean shifts from the blank were 0.165 V off, where predicting no shift gives 0.166, though the three came out in the measured order. From the stack with no layer, which wasn't the check's zero, they were 0.05 V off. The measured values were interpolated or scaled from other doses, and the other elements and quantities are unchecked at this one. Measured with Mg alone, in other stacks: −0.2 V (Ritzenthaler et al., ICICDT 2015) and −0.5 V (Sato et al., VLSI Symposium 2008), both at unknown doses. No measured shift was compared for Tm.", "limits": "There is no silicon channel, gate metal or fixed charge, and the layer was put at the interface by hand. The potentials have no explicit long-range electrostatics. PET-MAD's energies favour large dipoles more than r²SCAN's do, so it probably exaggerates differences between layers. The slab's free faces can set its gap. The melt's height is fixed by an assumed volume for each oxide, which the added thickness mostly repeats.", "note": "This is one small glass. Its step scatters from glass to glass by 0.6 to 1.2 V, depending on the layer, so only the mean of many is a prediction. A state's shares are as our DFT code divides it among the atoms, and another division would give other shares.", "caution": "Some of these results are doubtful; see the notes after them.", "zero_of_the_shifts": "The blank only adds HfO₂ to HfO₂, which should shift nothing, yet its vacuum step lies 0.21 ± 0.05 V from that of the stack with no layer, for an unknown cause. So the zero of these shifts is unsure by about that much, and those from the blank were mostly more negative than the measured ones.", "threshold_shift_of_all_cells_V": {"mean": -0.26, "standard_error": 0.084, "cells": 127, "mean_from_the_stack_with_no_layer": -0.047}, "r2SCAN": {"vacuum_step_hafnia_less_silica_eV": -2.361, "slab_gap_eV": 3.137, "highest_filled_state_shares": {"O": 0.95, "Si": 0.04, "Hf": 0.0, "Tm": 0.0, "Mg": 0.01}, "lowest_empty_state_shares": {"O": 0.4, "Si": 0.0, "Hf": 0.6, "Tm": 0.0, "Mg": 0.0}, "threshold_shift_V": 0.95, "largest_force_left_eV_per_angstrom": 0.043, "dopants": {"Mg": {"effective_coordination_number": 3.91, "oxygen_bond_angstrom": 1.972, "share_of_its_oxygens_on_Si": 0.38, "share_of_its_oxygens_on_Hf": 0.75}, "Tm": {"effective_coordination_number": 5.17, "oxygen_bond_angstrom": 2.202, "share_of_its_oxygens_on_Si": 0.64, "share_of_its_oxygens_on_Hf": 0.73}}, "Si_O_Si_bridges": 41, "oxygens_on_one_Si": 14, "O_O_bonds": 0}, "structure_from_the_learned_potentials": {"cell_angstrom": [10.5, 10.5, 28.0], "elements": "O Si O Si O O Si Si O Si O Si O O O O Si O O O O Si Si O O O Si O O O O O Si O O O O Si O O O O Si O O Si Si Si O O O Si O O Si O O O O O O Si Si O O O O O Si Si Si Si O Hf O O Hf O O O Hf Hf O O O Hf O Hf O Hf O O Hf O O O O Hf O O O O O Hf Hf O O Hf Hf O O Hf Hf O Hf O O Hf O O O O O O O O Hf O Hf O Hf O O O O O O Hf O O O Hf Hf Hf O O Tm Mg Mg O Tm O O", "tags": "001110000111110001010111100110010101011101101011111100110110000000000011112222222112121111212222121111112121222222222121111222211122121211112111111111111", "positions_angstrom": [[10.264, 2.8, 5.63], [2.263, 7.018, 7.174], [8.095, 3.538, 15.063], [5.46, 8.77, 11.806], [4.167, 8.444, 10.83], [3.798, 2.827, 8.419], [10.419, 5.594, 7.67], [8.931, 3.667, 6.138], [3.517, 6.931, 6.171], [1.85, 2.699, 12.496], [4.385, 1.005, 10.219], [3.754, 2.478, 10.033], [7.367, 3.118, 12.155], [2.12, 4.21, 12.896], [2.628, 7.058, 8.755], [5.298, 7.05, 7.995], [6.586, 6.3, 8.587], [8.582, 8.383, 13.158], [7.691, 7.498, 8.652], [8.817, 6.731, 10.935], [1.378, 5.684, 6.991], [10.174, 0.796, 12.454], [2.05, 2.141, 15.372], [9.176, 2.627, 10.156], [0.58, 10.45, 11.403], [4.754, 1.205, 6.478], [3.985, 2.627, 6.815], [6.353, 9.802, 10.911], [8.611, 0.858, 11.953], [5.816, 10.239, 8.448], [1.142, 0.468, 6.26], [2.442, 1.797, 13.802], [9.658, 3.0, 8.7], [3.068, 7.052, 14.134], [2.437, 2.69, 6.266], [0.273, 2.314, 12.408], [10.167, 6.987, 8.446], [7.975, 7.175, 12.275], [4.679, 3.635, 10.642], [5.353, 9.379, 13.256], [7.506, 3.908, 5.352], [1.584, 8.193, 10.699], [5.851, 0.415, 9.895], [3.308, 9.922, 7.57], [0.75, 7.824, 15.367], [5.055, 7.336, 6.408], [0.629, 9.413, 10.164], [9.065, 7.524, 9.524], [6.111, 5.681, 10.011], [6.891, 1.635, 9.992], [9.572, 8.979, 9.953], [4.897, 5.186, 10.975], [1.452, 8.335, 6.666], [1.031, 9.946, 8.666], [2.988, 7.458, 10.293], [2.431, 2.406, 10.974], [5.306, 8.948, 6.184], [3.494, 6.016, 10.88], [8.041, 5.942, 13.408], [5.923, 6.235, 5.542], [10.247, 4.506, 8.852], [1.723, 9.815, 7.245], [6.281, 4.722, 6.114], [6.855, 5.044, 7.603], [4.933, 3.802, 6.186], [8.547, 2.899, 7.521], [9.44, 5.187, 6.448], [0.447, 2.175, 8.115], [0.943, 2.064, 6.545], [4.836, 10.209, 7.142], [2.344, 7.421, 15.478], [7.979, 2.077, 11.087], [6.082, 5.539, 16.995], [9.232, 1.763, 15.335], [0.712, 6.388, 22.584], [0.707, 8.83, 22.646], [9.462, 2.442, 22.223], [2.458, 6.437, 20.626], [4.208, 6.387, 22.583], [2.459, 1.19, 20.642], [2.458, 7.683, 22.215], [6.856, 4.303, 13.622], [0.833, 2.604, 18.786], [9.458, 9.162, 20.833], [6.441, 7.451, 11.868], [5.961, 2.442, 22.223], [7.838, 5.265, 18.958], [5.784, 1.235, 18.511], [4.071, 2.509, 18.328], [2.456, 6.446, 18.501], [5.956, 6.441, 20.625], [2.742, 8.78, 16.345], [0.711, 5.024, 21.108], [2.459, 3.908, 20.826], [7.71, 8.83, 22.648], [0.71, 3.586, 22.642], [7.76, 0.425, 18.876], [9.459, 7.686, 22.216], [9.503, 8.401, 17.074], [5.351, 4.187, 14.994], [0.818, 10.472, 18.882], [5.831, 10.265, 17.2], [4.054, 0.067, 19.011], [9.546, 6.781, 18.452], [4.209, 10.276, 21.124], [10.083, 0.419, 14.015], [9.462, 6.438, 20.629], [4.606, 4.024, 17.028], [7.71, 10.278, 21.126], [5.961, 3.912, 20.828], [7.71, 1.144, 22.601], [2.46, 2.44, 22.224], [0.709, 10.276, 21.124], [9.463, 3.908, 20.824], [7.713, 5.024, 21.105], [0.713, 1.143, 22.6], [4.207, 8.828, 22.644], [9.744, 1.456, 18.605], [4.21, 1.142, 22.599], [3.052, 3.348, 15.876], [4.141, 5.129, 18.842], [7.355, 8.3, 15.591], [0.527, 2.62, 15.458], [5.96, 9.166, 20.836], [7.713, 3.587, 22.638], [5.96, 1.194, 20.642], [5.958, 7.684, 22.215], [7.551, 7.938, 18.504], [7.793, 9.643, 16.966], [1.011, 7.886, 18.357], [4.209, 5.024, 21.107], [2.458, 9.162, 20.833], [8.923, 2.712, 17.353], [9.46, 1.189, 20.643], [2.161, 0.908, 16.55], [7.708, 6.389, 22.579], [6.286, 2.924, 17.452], [0.807, 9.358, 16.986], [0.677, 5.477, 18.975], [5.251, 5.143, 12.573], [4.209, 3.585, 22.64], [7.818, 4.32, 17.034], [2.394, 1.482, 18.559], [6.006, 6.728, 18.585], [2.654, 6.118, 16.498], [7.678, 0.446, 15.368], [9.129, 7.304, 15.047], [7.103, 9.576, 14.032], [4.201, 9.312, 17.458], [9.155, 5.82, 16.708], [3.575, 5.051, 14.01], [4.263, 7.68, 18.457], [9.765, 0.342, 16.861]]}, "structure_after_r2SCAN": {"cell_angstrom": [10.5, 10.5, 28.0], "elements": "O Si O Si O O Si Si O Si O Si O O O O Si O O O O Si Si O O O Si O O O O O Si O O O O Si O O O O Si O O Si Si Si O O O Si O O Si O O O O O O Si Si O O O O O Si Si Si Si O Hf O O Hf O O O Hf Hf O O O Hf O Hf O Hf O O Hf O O O O Hf O O O O O Hf Hf O O Hf Hf O O Hf Hf O Hf O O Hf O O O O O O O O Hf O Hf O Hf O O O O O O Hf O O O Hf Hf Hf O O Tm Mg Mg O Tm O O", "tags": "001110000111110001010111100110010101011101101011111100110110000000000011112222222112121111212222121111112121222222222121111222211122121211112111111111111", "positions_angstrom": [[10.264, 2.8, 5.63], [2.263, 7.018, 7.174], [8.289, 3.638, 14.874], [5.442, 8.77, 11.832], [4.148, 8.438, 10.865], [3.798, 2.827, 8.419], [10.419, 5.594, 7.67], [8.931, 3.667, 6.138], [3.517, 6.931, 6.171], [1.869, 2.787, 12.409], [4.383, 1.017, 10.231], [3.758, 2.488, 10.012], [7.403, 3.123, 12.087], [2.111, 4.3, 12.824], [2.628, 7.058, 8.755], [5.298, 7.05, 7.995], [6.586, 6.3, 8.587], [8.674, 8.457, 12.966], [7.691, 7.498, 8.652], [8.821, 6.693, 10.876], [1.378, 5.684, 6.991], [10.262, 0.796, 12.398], [2.235, 2.243, 15.212], [9.224, 2.574, 10.155], [0.639, 10.496, 11.317], [4.754, 1.205, 6.478], [3.985, 2.627, 6.815], [6.32, 9.818, 10.94], [8.662, 0.865, 11.996], [5.816, 10.239, 8.448], [1.142, 0.468, 6.26], [2.601, 1.9, 13.645], [9.658, 3.0, 8.7], [3.279, 7.147, 13.809], [2.437, 2.69, 6.266], [0.296, 2.348, 12.407], [10.167, 6.987, 8.446], [8.002, 7.218, 12.186], [4.699, 3.617, 10.647], [5.403, 9.377, 13.289], [7.506, 3.908, 5.352], [1.57, 8.169, 10.702], [5.84, 0.411, 9.896], [3.308, 9.922, 7.57], [1.008, 7.967, 15.091], [5.055, 7.336, 6.408], [0.637, 9.392, 10.141], [9.069, 7.529, 9.499], [6.133, 5.669, 10.001], [6.923, 1.594, 9.984], [9.572, 8.978, 9.958], [4.911, 5.176, 10.938], [1.452, 8.335, 6.666], [1.031, 9.946, 8.666], [2.984, 7.446, 10.295], [2.396, 2.474, 10.888], [5.306, 8.948, 6.184], [3.509, 5.994, 10.836], [8.109, 6.024, 13.346], [5.923, 6.235, 5.542], [10.247, 4.506, 8.852], [1.723, 9.815, 7.245], [6.281, 4.722, 6.114], [6.855, 5.044, 7.603], [4.933, 3.802, 6.186], [8.547, 2.899, 7.521], [9.44, 5.187, 6.448], [0.447, 2.175, 8.115], [0.943, 2.064, 6.545], [4.836, 10.209, 7.142], [2.604, 7.581, 15.16], [8.014, 2.042, 11.067], [6.368, 5.628, 16.74], [9.428, 1.87, 15.127], [1.008, 6.505, 22.318], [1.002, 8.946, 22.38], [9.757, 2.559, 21.957], [2.753, 6.554, 20.36], [4.503, 6.504, 22.317], [2.754, 1.306, 20.376], [2.753, 7.8, 21.949], [6.957, 4.366, 13.497], [1.128, 2.709, 18.542], [9.754, 9.279, 20.567], [6.457, 7.474, 11.834], [6.256, 2.558, 21.958], [8.121, 5.381, 18.715], [6.075, 1.332, 18.268], [4.364, 2.594, 18.126], [2.75, 6.57, 18.208], [6.251, 6.558, 20.359], [3.02, 8.915, 16.037], [1.007, 5.141, 20.842], [2.754, 4.024, 20.56], [8.005, 8.947, 22.382], [1.005, 3.703, 22.376], [8.05, 0.521, 18.65], [9.754, 7.802, 21.95], [9.793, 8.511, 16.816], [5.488, 4.174, 14.853], [1.103, 10.576, 18.632], [6.117, 10.359, 16.978], [4.33, 0.158, 18.753], [9.858, 6.901, 18.188], [4.504, 10.393, 20.858], [10.306, 0.378, 13.946], [9.757, 6.554, 20.363], [4.888, 4.092, 16.835], [8.006, 10.394, 20.86], [6.256, 4.029, 20.563], [8.006, 1.261, 22.335], [2.755, 2.556, 21.958], [1.004, 10.393, 20.858], [9.758, 4.024, 20.558], [8.008, 5.141, 20.839], [1.008, 1.259, 22.334], [4.503, 8.945, 22.378], [10.038, 1.567, 18.358], [4.506, 1.259, 22.333], [3.218, 3.44, 15.762], [4.426, 5.252, 18.595], [7.598, 8.405, 15.417], [0.718, 2.727, 15.301], [6.256, 9.283, 20.57], [8.008, 3.704, 22.372], [6.255, 1.31, 20.376], [6.254, 7.801, 21.949], [7.855, 8.044, 18.281], [8.075, 9.752, 16.754], [1.325, 8.004, 18.059], [4.504, 5.14, 20.841], [2.754, 9.279, 20.567], [9.173, 2.819, 17.147], [9.756, 1.305, 20.377], [2.377, 0.978, 16.326], [8.003, 6.506, 22.313], [6.578, 3.028, 17.255], [1.08, 9.493, 16.69], [0.982, 5.601, 18.709], [5.311, 5.171, 12.516], [4.504, 3.702, 22.374], [8.107, 4.438, 16.806], [2.678, 1.582, 18.315], [6.306, 6.842, 18.314], [2.913, 6.256, 16.178], [7.881, 0.572, 15.174], [9.366, 7.42, 14.809], [7.228, 9.684, 13.866], [4.479, 9.423, 17.168], [9.45, 5.93, 16.471], [3.625, 5.082, 13.955], [4.558, 7.786, 18.159], [10.01, 0.455, 16.636]]}, "notes_on_the_results": {"known_limit": "Where our DFT code holds a lanthanide's 4f shell in the core, it uses pslibrary's PAW files with an added f projector. That projector was set by agreement with VASP, so a repeat in VASP isn't wholly independent. "}, "run_times": ["melt and quench of 2 cells with the learned potential PET-MAD, 64 runs (153 atoms): 1,889 to 3,567 s each on 4 vCPUs (AMD EPYC, Intel Xeon).", "r²SCAN relaxation in our DFT code, 128 runs (153 atoms): 100 to 646 s each on 16 vCPUs (AMD EPYC, Intel Xeon).", "HSE06 single point in our DFT code, 4 runs (153 atoms): 414 to 759 s each on 16 vCPUs (AMD EPYC)."]}